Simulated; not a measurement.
{"formula": "Nb2F13", "space_group": "P-1", "property": "relaxed structure and formation energy", "method": {"name": "r²SCAN+rVV10", "program": "dft", "known_error": "On crystals of molecules or chains in our tests, it missed measured formation enthalpies by 0.07 eV per atom and volumes by 3% on average; but in 131 F-rich crystals, r²SCAN+rVV10, mostly without a U, made every volume smaller than the measured one, by 6% on average. Its competing phases and elements may have used any of our builds. Put on one zero, their energies agreed within 0.13 meV per atom in nine of ten, but about one magnetic run in fifty ended in another state."}, "notes": ["The hull is built from a list of measured and predicted phases of these elements, in the same method. Most of those were relaxed by a learned potential and then loosely by DFT, which in a few left the potential's cell as it was.", "In our tests the cohesive energies of 22 transition metals missed by 0.4 eV per atom on average, and a compound carries its elements' errors in proportion.", "A label such as F1 counts that element's sites, in the structure's order.", "The formation energy is relative to bcc Nb and F₂ molecules.", "Our list of phases has no other structure of this formula, so none was compared.", "Where the moments lie on non-metals, the gap in r²SCAN+rVV10 can be far narrower than a hybrid functional's.", "r²SCAN+rVV10 can choose the wrong magnetic order, or give one to a crystal that really has none."], "caution": "Some of these results are doubtful; see the notes after them.", "values": {"formation_energy_eV_per_atom": -2.626, "energy_above_hull_meV_per_atom": 81, "cohesive_energy_eV_per_atom": 4.3, "band_gap_eV": 1.23, "gap_is_direct": false, "least_direct_gap_eV": 1.24, "density_g_per_cm3": 3.56, "volume_Å3_per_atom": 13.44, "magnetic_order": "ferromagnetic", "kind_of_order_is_decided_in_this_method": false, "net_moment_μB_per_formula_unit": 1.0, "dimensions_of_bonding": 1, "is_polar": false, "nearest_neighbours_Å": {"F–F": 1.4, "Nb–F": 1.83}, "neighbours": {"Nb": "7 F at 1.83 to 2.37 Å", "F1": "2 F at 2.07 Å (180° apart) and 2 Nb at 2.37 Å", "F2, F3, F5 and F7": "1 Nb at 1.83 to 1.94 Å", "F4": "2 Nb at 2.06 and 2.17 Å (111° apart)", "F6": "1 F at 1.40 Å"}, "shortest_distances_of_other_pairs_Å": {"Nb–Nb": 3.48}, "lowest_mixture_of_other_formulas": [{"formula": "NbF5", "space_group": "C2/m", "share_of_atoms": 0.8, "formation_energy_eV_per_atom": -3.36, "structure_is_from": "the Materials Project"}, {"formula": "F2", "space_group": "Cmce", "share_of_atoms": 0.2, "formation_energy_eV_per_atom": -0.092, "structure_is_from": "the Materials Project"}], "energy_above_that_mixture_meV_per_atom": 81}, "structure": {"cell": {"a": 5.034, "b": 6.056, "c": 7.068, "alpha": 71.86, "beta": 86.47, "gamma": 79.97}, "sites": [["Nb", "2i", 0.1687, 0.8691, 0.3295], ["F", "1a", 0, 0, 0], ["F", "2i", 0.0395, 0.6239, 0.2887], ["F", "2i", 0.0642, 0.1981, 0.1793], ["F", "2i", 0.1904, 0.0852, 0.5212], ["F", "2i", 0.3445, 0.6729, 0.5556], ["F", "2i", 0.3798, 0.568, 0.9552], ["F", "2i", 0.4896, 0.8694, 0.1917]], "relaxed_in": "r²SCAN+rVV10", "before_relaxation": {"source": "a calculated one from the Alexandria database", "space_group": "P-1", "cell": {"a": 5.254, "b": 6.418, "c": 7.157, "alpha": 71.47, "beta": 87.79, "gamma": 79.84}, "sites": [["Nb", "2i", 0.1582, 0.8741, 0.3288], ["F", "1a", 0, 0, 0], ["F", "2i", 0.0209, 0.6422, 0.2905], ["F", "2i", 0.0548, 0.1954, 0.1773], ["F", "2i", 0.1887, 0.0759, 0.521], ["F", "2i", 0.3369, 0.6765, 0.555], ["F", "2i", 0.3703, 0.5554, 0.9712], ["F", "2i", 0.4697, 0.875, 0.1944]]}}, "notes_on_the_results": {"notes": ["DFT reaches this structure both by itself and after a learned potential has taken the relaxation's first steps. No distortion of lower symmetry was looked for, except any that an order of spins or orbitals brings, so the crystal may be unstable against one.", "The lowest orders that were compared lie within 1 meV per magnetic atom of each other, so in this method the crystal would order only below about 10 K, if at all, unless other pairs of spins couple more strongly.", "Through its 7 F, Nb shares an edge with 1 Nb, and a corner with 1 Nb.", "The strongest bonds, judged by their lengths, form chains and separate F₂ groups, and the shortest contact between those is F–F at 2.50 Å.", "The magnetic order is undecided, since the lowest states are too close to rank with confidence.", "The band gap is indirect, from the zone-boundary point k = (0, 0.5, 0.5) to the zone-boundary point k = (0.5, 0, 0.5). Both edges of the gap belong to the minority spin. The least direct gap within one spin lies at the zone-boundary point k = (0, 0.5, 0.5). Here k is in the reciprocal axes of the conventional cell."]}, "run_times": {"relaxation_and_ground_state": ["The learned potential PET-MAD, first guess at the structure, which DFT may not use (15 atoms): 15 s on 4 vCPUs (AMD EPYC).", "r²SCAN+rVV10 single point, 14 runs (spin-polarised): from 6 s (15 atoms, 60 k-points, light settings) to 13 s (30 atoms, 30 k-points, light settings) on 16 vCPUs (AMD EPYC), summing to 2.1 min.", "r²SCAN+rVV10 single point (15 atoms, 60 k-points, light settings): 9 s on 4 vCPUs (AMD EPYC).", "r²SCAN+rVV10 relaxation, 7 runs (spin-polarised): from 7 s (15 atoms, 36 k-points, 2 steps) to 46 s (15 atoms, 96 k-points, 17 steps) on 16 vCPUs (AMD EPYC), summing to 2.5 min.", "r²SCAN+rVV10 single point with band energies, 2 runs (15 atoms, 216 k-points, spin-polarised): 16 s (bands at 54 k-points) and 29 s (bands at 190 k-points) on 16 vCPUs (AMD EPYC).", "Together these used 87 vCPU-minutes."]}}